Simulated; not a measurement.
{"title": "the first reaction of Cl• near the C–Si back bond of (*Si)₂(*SiCl)CCl, on Si(100)-(2×1), with one Cl on each dimer atom", "sort": "an etchant's first reaction at a bond", "process": "chemical etching, by neutral molecules or atoms in a vacuum, with no ions, light or solvent", "equation": "the surface + Cl(g) → Cl (on its neighbour Si48), with none of the surface's bonds parted", "notation": "A star marks an atom that is bound to the rest of the solid, a dot a dangling bond, and (g) one molecule or atom in the gas.", "surface": "Si(100)-(2×1), with one Cl on each dimer atom. C took the place of the reacting Si atom.", "molecules": ["Cl, chlorine atom"], "method": {"slab": "The slab was cut from the bulk crystal, with 7 atomic layers and an H-capped back. The lowest 2 layers and their H are held. For this record DFT relaxed all but the 32 held atoms of the slab's 80 (Si₅₅CH₁₆Cl₈), in a periodic cell of 10.87 by 10.87 Å at 90° (1.18 nm²) that is 25 Å high.", "dft": "Plane-wave PAW DFT, with a cutoff of 510 eV (around which the plane waves fade out), a 2×2 mesh of k-points shifted from Γ by 0.5 and 0.5 of a step, Gaussian smearing of 0.01 eV and a dipole correction. Each gas is one molecule in a box, at the same cutoff. Structures were converged on r²SCAN+rVV10's own forces, to 0.03 eV/Å unless a doubt says otherwise, by our optimiser, in which a learned potential only chooses the next point. Each energy is then a single point with a search for lower electronic states, magnetic ones included. The values in HSE06-D3(BJ), rev-vdW-DF2 and RPBE are such single points on r²SCAN+rVV10's structures, and not those methods' own minima or saddles. RPBE has no dispersion term, so can put a state that dispersion binds, as it does a large adsorbed molecule, far too high.", "search": "Paths were searched with the potential PET-MAD (PET-MAD-S 1.6, learned from r²SCAN without spin), with D3(BJ) added. From 3 choices of reacting atoms it relaxed 95 poses with the bonds half made, tried to climb from 16 of them to saddles, and drove the bonds from 10 other starts, and found 9 paths, repeats included. The choices were of these sorts: at the reacting atom; at its neighbour. 4 of the lowest paths were then tried in DFT. The record gives one that runs downhill from the gas if there is one, and otherwise the lowest, preferring those without side reactions. Each saddle has a negative curvature in DFT, and was followed down on both sides. A lower path, or another reaction altogether, may exist. Any barrier between the gas and the path's start wasn't searched for in DFT. Beside those counts, a second search from 32 new starts, with another learned potential, offered DFT two further paths. Paths that begin after some other reaction were refused. That was so for 2 of the first search's tries, so another reaction may come first.", "clusters": "A value “on a cluster” is the slab's in HSE06-D3(BJ), plus the named method's less HSE06-D3(BJ)'s on CH20ClSi8, which is cut from each structure around the reacting atoms, with H on its 20 cut bonds. A gas is its own cluster. Those runs are the DFT code's, all-electron and scalar-relativistic, with the functionals in x2c-TZVPPall with added diffuse functions, and with no counterpoise correction. CCSD(T) is on restricted Hartree–Fock orbitals, with a frozen core and frozen natural orbitals, in x2c-TZVPPall, and MP2 adds the step to x2c-QZVPPall with diffuse functions, without extrapolating. Whatever the cluster leaves out, such as most of a molecule's binding by dispersion, stays the hybrid's.", "zero_point_terms": "They are harmonic, from the vibrations of 7 atoms at and around the reacting bonds, with all the others held.", "warnings": "The optimiser's points go through the program's interface for dynamics, which can warn of a trajectory's energy whenever the search jumps to an unrelated structure. A real change of electronic state at a given structure shows against its single point, and is then listed as a doubt."}, "known_errors": ["For five abstractions of H from silanes and germane by H or Br atoms in the gas, whose measured activation energies are 0.03 to 0.22 eV, r²SCAN+rVV10 and HSE06-D3(BJ) gave no barrier, and CCSD(T) on r²SCAN+rVV10's paths was 67% too low, so all missed our mark. The highest step of one atom's removal didn't predict the measured activation energies of eight whole etches of Si and SiO₂, and missed our mark. Three of those, all by halogens or their atoms, had a stage for which no path to a stable product was found, and the other five were off by 0.8 eV on average (about 80%).", "In a random 44 steps with a whole barrier, a harder search from another seed moved that by a mean 0.04 eV (3%), and lowered no highest saddle by over 0.05 eV, but in two it found only a barrier 0.3 or 0.5 eV (5 or 48%) higher. Of eight with a partial or stray path, it lowered one by 1.05 eV (75% of those barriers' mean). Of 11 with no barrier, it gave a saddle in one. ", "Energies are electronic ones, extrapolated to no smearing, with no zero-point, thermal or entropy terms and no spin–orbit coupling. They hold for this slab and coverage, and the slab's size wasn't varied for this case.", "Only this bond was searched, so the etchant may react more easily at another. "], "doubts": ["Semilocal DFT spreads an unpaired electron too widely, which usually lowers a radical's barriers, and can remove them.", "Spin–orbit coupling is left out. It lowers a free halogen atom more than a bound one, so energies from the gas are too low, slightly for Cl and most for I.", "Some of these results are doubtful; see the notes after them."], "reacting_bonds": {"mechanism_searched": "A search for the cleavage of just this bond found no path from the whole etchant and surface. So this one asked only for the radical's binding to either of its atoms, and the equation tells what followed.", "how_the_search_began": "at its neighbour", "bonds_to_form": ["Si48–Cl81"]}, "outcome": "One saddle was found on the path. The etchant first binds elsewhere (Si45–Cl81), so the path starts from there.", "values": [{"quantity": "barrier, from where the etchant first binds", "definition": "The energy of the saddle less that of the path's start.", "eV": {"r²SCAN+rVV10": 0.14, "CCSD(T) on a cluster": null, "HSE06-D3(BJ)": 0.29, "rev-vdW-DF2": 0.06, "RPBE": 0.04, "ωB97M-V on a cluster": null}, "agreement": "The slab's 3 methods with dispersion span 0.23 eV, or 164% of r²SCAN+rVV10's value.", "zero_point_term_to_add_eV": {"r²SCAN+rVV10": -0.02}}, {"quantity": "saddle's energy from the gas", "definition": "The energy of the saddle less that of the reactants apart. It's negative where the saddle lies below the gas's level.", "eV": {"r²SCAN+rVV10": -1.3, "CCSD(T) on a cluster": null, "HSE06-D3(BJ)": -1.02, "rev-vdW-DF2": -1.48, "RPBE": -0.73, "ωB97M-V on a cluster": null}, "agreement": "The slab's 3 methods with dispersion agree on the sign, and span 0.46 eV, or 35% of r²SCAN+rVV10's value. RPBE, without dispersion, has the same sign as r²SCAN+rVV10.", "zero_point_term_to_add_eV": {"r²SCAN+rVV10": -0.01}}, {"quantity": "reverse barrier, for a part of the step", "definition": "The energy of the saddle less that of the path's end.", "eV": {"r²SCAN+rVV10": 0.23, "CCSD(T) on a cluster": null, "HSE06-D3(BJ)": 0.35, "rev-vdW-DF2": 0.13, "RPBE": 0.12, "ωB97M-V on a cluster": null}, "agreement": "The slab's 3 methods with dispersion span 0.22 eV, or 96% of r²SCAN+rVV10's value.", "zero_point_term_to_add_eV": {"r²SCAN+rVV10": -0.02}}, {"quantity": "adsorption energy", "definition": "The energy of the adsorbed complex less that of the reactants apart. It's negative where the gas binds, before it reacts. Only places near the reacting sites were searched.", "eV": {"r²SCAN+rVV10": -0.36, "CCSD(T) on a cluster": -0.23, "HSE06-D3(BJ)": -0.26, "rev-vdW-DF2": -0.48, "RPBE": -0.18, "ωB97M-V on a cluster": -0.24}, "agreement": "The slab's 3 methods with dispersion agree on the sign, and span 0.22 eV, or 61% of r²SCAN+rVV10's value. RPBE, without dispersion, has the same sign as r²SCAN+rVV10.", "zero_point_term_to_add_eV": {"r²SCAN+rVV10": 0.01}}, {"quantity": "reaction energy", "definition": "The energy of the path's end less that of the reactants apart. It's negative where the step releases energy. The product is the minimum in which this path ends, and may not be the lowest.", "eV": {"r²SCAN+rVV10": -1.52, "CCSD(T) on a cluster": null, "HSE06-D3(BJ)": -1.38, "rev-vdW-DF2": -1.61, "RPBE": -0.84, "ωB97M-V on a cluster": null}, "agreement": "The slab's 3 methods with dispersion agree on the sign, and span 0.23 eV, or 15% of r²SCAN+rVV10's value. RPBE, without dispersion, has the same sign as r²SCAN+rVV10.", "zero_point_term_to_add_eV": {"r²SCAN+rVV10": 0.01}}], "notes": ["CCSD(T) on a cluster gave no energy for the path's start, the saddle and the path's end. A closed shell or a doublet on the cluster can't stand for the slab's spin.", "HSE06-D3(BJ)'s values, and those on a cluster that build on them, are less sure, since the program warned of the path's start (dispersion reference change).", "ωB97M-V on a cluster gave no energy for the path's start, the saddle and the path's end. A closed shell or a doublet on the cluster can't stand for the slab's spin."], "states": {"about": "All of these are r²SCAN+rVV10's, unless a key names another method. An atom's number is its place in the cell, and a bonded neighbour is any atom within about 1.3 times the sum of the covalent radii, which at a saddle can be a mere contact. Energies count from the surface before the step, with any arriving gas far away. An imaginary wavenumber is from DFT's curvature along a direction that the optimiser's model gave, so its size is a lower limit. Bader's charges are left out where their basins were doubtful, and on a slab with covalent bonds between like atoms, where their signs can mislead. Löwdin's are on another scale, and are too positive by the electrons that their orbitals miss, as their mean shows. Atoms' moments are Hirshfeld's. A slab's gap and edges are those of the whole thin slab at its k-points, surface states and underside included, so they aren't the material's own. Those points omit Γ, so they can overstate even the slab's gap, and serve only to compare states. The dipole is the whole cell's, and is positive where its positive end is on top.", "in_order": [{"state": "the surface before the step", "is": "a minimum", "bonded_neighbours_Å": {"Si48": "C49 1.96, Si36 2.33, Si33 2.40, Si56 2.42"}, "loewdin_charges_e": {"Si48": 0.31, "mean of all atoms": 0.04}, "gap_eV": {"r²SCAN+rVV10": 1.45, "HSE06-D3(BJ)": 1.91}, "band_edges_from_the_vacuum_eV": {"r²SCAN+rVV10": {"highest_filled": -6.23, "lowest_empty": -4.78}, "HSE06-D3(BJ)": {"highest_filled": -6.56, "lowest_empty": -4.66}}, "dipole_e_Å": -0.65}, {"state": "the arriving gas", "is": "an atom of Cl", "bonded_neighbours_Å": {"Cl81": "none"}, "loewdin_charges_e": {"Cl81": 0.01, "mean of all atoms": 0.01}, "moments_muB": {"molecule": 1.0, "Cl81": 1.0}}, {"state": "the adsorbed complex", "is": "a minimum off the path, the lowest that was found with the gas whole, which may lie at another site", "energy_eV": -0.36, "lengths_Å": {"Cl81–Cl73": 2.65, "Cl81–Cl76": 3.67}, "bonded_neighbours_Å": {"Cl73": "C49 1.85", "Cl76": "Si52 2.04", "Cl81": "none"}, "loewdin_charges_e": {"Cl73": 0.09, "Cl76": -0.17, "Cl81": -0.2, "mean of all atoms": 0.04}, "moments_muB": {"cell": 1.0, "Cl81": 0.71, "Cl73": 0.14}, "gap_eV": {"r²SCAN+rVV10": 0.31, "HSE06-D3(BJ)": 0.87}, "dipole_e_Å": -0.95}, {"state": "the path's start", "is": "a minimum", "energy_eV": -1.44, "lengths_Å": {"Si48–Cl81": 3.06}, "bonded_neighbours_Å": {"Si48": "C49 1.99, Si36 2.37, Si56 2.42, Si33 2.44", "Cl81": "Si45 2.18"}, "loewdin_charges_e": {"Si48": 0.32, "Cl81": -0.23, "mean of all atoms": 0.04}, "moments_muB": {"cell": 1.0, "Si38": 0.3}, "gap_eV": {"r²SCAN+rVV10": 0.32, "HSE06-D3(BJ)": 0.64}, "dipole_e_Å": -0.74, "other_bonds_since_the_reactants": "Si45–Cl81 formed"}, {"state": "the saddle", "is": "a saddle", "energy_eV": -1.3, "lengths_Å": {"Si48–Cl81": 2.53}, "imaginary_wavenumber_per_cm": 154, "bonded_neighbours_Å": {"Si48": "C49 2.01, Si56 2.42, Si33 2.47, Si36 2.49, Cl81 2.53", "Cl81": "Si45 2.45, Si48 2.53"}, "loewdin_charges_e": {"Si48": 0.39, "Cl81": -0.24, "mean of all atoms": 0.04}, "gap_eV": {"r²SCAN+rVV10": 0.0, "HSE06-D3(BJ)": 0.0}, "dipole_e_Å": -0.79, "other_bonds_since_the_reactants": "Si45–Cl81 formed"}, {"state": "the path's end", "is": "a minimum", "energy_eV": -1.52, "lengths_Å": {"Si48–Cl81": 2.16}, "bonded_neighbours_Å": {"Si48": "C49 2.02, Cl81 2.16, Si56 2.45, Si33 2.50, Si36 2.70", "Cl81": "Si48 2.16"}, "loewdin_charges_e": {"Si48": 0.46, "Cl81": -0.22, "mean of all atoms": 0.04}, "moments_muB": {"cell": 1.0, "Si36": 0.27, "Si48": 0.11}, "gap_eV": {"r²SCAN+rVV10": 0.3, "HSE06-D3(BJ)": 0.63}, "dipole_e_Å": -0.73}]}, "structures": {"about": "Positions in Å of the reacting groups and the atoms that hold them, with the vacuum along +z. The minima and saddles are r²SCAN+rVV10's. The slab is periodic in its plane, so two bonded atoms may be printed a cell apart.", "the path's start": "Si33 0.04 5.46 12.51; Si36 2.70 2.74 12.17; Si45 -1.25 6.68 14.19; Si48 1.64 4.11 13.78; C49 3.26 4.92 14.59; Si56 0.62 2.27 14.96; Cl81 -0.21 5.56 15.74", "the saddle": "Si33 0.06 5.43 12.44; Si36 2.67 2.77 12.23; Si45 -1.28 6.75 13.98; Si48 1.57 4.20 13.95; C49 3.30 4.92 14.66; Si56 0.61 2.23 14.99; Cl81 0.12 5.50 15.56", "the path's end": "Si33 0.08 5.42 12.49; Si36 2.67 2.75 12.24; Si45 -1.39 6.85 13.76; Si48 1.54 4.27 14.17; C49 3.38 4.91 14.70; Si56 0.64 2.15 15.01; Cl81 0.39 5.31 15.69"}, "notes_on_the_results": {"doubts": ["In the saddle the total moment doesn't fit the number of electrons, since levels are partly filled over the k-points. That is no true spin state of one reacting site.", "The single point of the path's start has a force of 0.31 eV/Å, where the run that made its structure had 0.01.", "The program warned of the electronic state or energy of the path's start (changed spin).", "The single point of the path's end has a force of 0.29 eV/Å, where the run that made its structure had 0.02.", "The program warned of the electronic state or energy of the path's end (changed spin)."]}, "run_times": ["r²SCAN+rVV10 relaxation, with the learned potential PET-MAD choosing the steps, 8 runs (80 to 81 atoms): 34 to 963 s each on 16 vCPUs (AMD EPYC, Intel Xeon).", "r²SCAN+rVV10 single point, with a search for lower electronic states, 11 runs (80 to 81 atoms): 51 to 256 s each on 16 vCPUs (AMD EPYC, AMD EPYC 9755, Intel Xeon, Intel Xeon 6975P-C).", "search for the step's paths with the learned potential PET-MAD and D3(BJ), 2 runs (81 atoms): 756 to 1,208 s each on 16 vCPUs (AMD EPYC).", "starts for a second search with the learned potential PET-MAD and D3(BJ), 2 runs (81 atoms): 107 to 130 s each on 8 vCPUs (Intel Xeon).", "searches for saddles and their ends with a learned potential, and not DFT, 2 runs (81 atoms): 95 to 203 s each on one shared H100.", "single points on a second search's paths with the learned potential PET-MAD and D3(BJ), 2 runs (81 atoms): 36 to 46 s each on 4 vCPUs (AMD EPYC, Intel Xeon).", "r²SCAN+rVV10 relaxation of a molecule in the DFT code, with the learned potential PET-MAD choosing the steps (1 atoms): 75 s on 8 vCPUs (AMD EPYC).", "r²SCAN+rVV10 single point of a molecule in the DFT code, with a search for lower electronic states (1 atoms): 127 s on 8 vCPUs (AMD EPYC).", "r²SCAN+rVV10 search for saddles and their ends in the DFT code, with the learned potential PET-MAD choosing the steps, 2 runs (81 atoms): 1,468 to 9,080 s each on 16 vCPUs (AMD EPYC, Intel Xeon).", "search for the lowest product with the learned potential PET-MAD and D3(BJ) (81 atoms): 146 s on 16 vCPUs (AMD EPYC).", "rev-vdW-DF2 single point of a molecule in the DFT code, with a search for lower electronic states (1 atoms): 102 s on 8 vCPUs (AMD EPYC).", "RPBE single point of a molecule in the DFT code, with a search for lower electronic states (1 atoms): 35 s on 8 vCPUs (AMD EPYC).", "HSE06-D3(BJ) single point of a molecule in the DFT code, with a search for lower electronic states (1 atoms): 33 s on 8 vCPUs (AMD EPYC).", "rev-vdW-DF2 single point, with a search for lower electronic states, 6 runs (80 to 81 atoms): 48 to 140 s each on 16 vCPUs (AMD EPYC, Intel Xeon, Intel Xeon 6975P-C).", "RPBE single point, with a search for lower electronic states, 6 runs (80 to 81 atoms): 30 to 304 s each on 16 vCPUs (AMD EPYC, Intel Xeon).", "HSE06-D3(BJ) single point, with a search for lower electronic states, 5 runs (80 to 81 atoms): 15 to 24 s each on one H100.", "r²SCAN+rVV10 force constants by finite differences in the DFT code, 9 runs (80 to 81 atoms): 426 to 2,055 s each on 16 vCPUs (AMD EPYC 9755, Intel Xeon 6975P-C, Intel Xeon Platinum 8375C).", "r²SCAN+rVV10 force constants by finite differences in the DFT code (1 atoms): 80 s on 8 vCPUs (AMD EPYC).", "HSE06-D3(BJ) single point, with a search for lower electronic states (80 atoms): 528 s on 16 vCPUs (Intel Xeon).", "rev-vdW-DF2 single points on 3 structures in the DFT code, with a search for lower electronic states (81 atoms): 621 s on 16 vCPUs (Intel Xeon).", "RPBE single points on 3 structures in the DFT code, with a search for lower electronic states (81 atoms): 165 s on 16 vCPUs (Intel Xeon).", "HSE06-D3(BJ) single points on 3 structures in the DFT code, with a search for lower electronic states (81 atoms): 61 s on one H100.", "single points of a molecule or a capped cluster in HSE06-D3(BJ), ωB97M-V, r²SCAN+rVV10, in a triple-zeta basis, in the DFT code, 3 runs (1 to 30 atoms): 4 to 549 s each on 8 vCPUs (AMD EPYC).", "CCSD(T) of a molecule or a capped cluster in a triple-zeta basis, with MP2 in a quadruple-zeta one, in the DFT code, 2 runs (29 to 30 atoms): 117 to 2,436 s each on 32 vCPUs (AMD EPYC).", "CCSD(T) of a molecule or a capped cluster in a triple-zeta basis, with MP2 in a quadruple-zeta one, in the DFT code (1 atoms): 3 s on 8 vCPUs (AMD EPYC).", "search for open lines to the bond with the learned potential PET-MAD and D3(BJ) (81 atoms): 208 s on 16 vCPUs (Intel Xeon).", "search for an intact product with the learned potential PET-MAD and D3(BJ) (81 atoms): 329 s on 16 vCPUs (AMD EPYC)."]}